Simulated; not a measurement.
{"formula": "C10H8Cl2Cu2N2", "space_group": "P2_1/c", "property": "refractive index and optical absorption", "method": {"name": "r²SCAN+rVV10 by independent particles, moved to HSE06's gap, without excitons, local fields, phonons or spin–orbit coupling", "program": "dft", "known_error": "In our tests on 54 crystals with direct gaps over 1.2 eV, it missed the refractive index measured below the gap by 3% on average, while Abbe numbers were about a quarter too high, and absorption near the edge was often only half the measured."}, "notes": ["The onsets share the error of HSE06's gap. In our tests on 80 compounds of Cu or Ag, HSE06 missed the measured gap by 0.35 eV on average, and was usually too narrow.", "Coordinates of k are in the reciprocal axes of the conventional cell.", "The remaining notes are on the crystal's structure and ground state.", "r²SCAN binds monovalent Cu in halides too weakly against divalent Cu and the metal, by 0.3 to 0.5 eV for each Cu atom in our tests against measurement. So it makes the real CuCl, CuBr and CuI unstable, and halides with less Cu too stable.", "r²SCAN+rVV10 puts Cu's and Ag's filled d levels too high, so such a compound's gap is typically 0.6 to 1.1 eV too narrow, and can close."], "caution": "Some of these results are doubtful; see the notes after them.", "values": {"refractive_index_at_long_wavelengths": 2.05, "electronic_permittivity": 4.2, "refractive_index_at_589_nm": 2.41, "refractive_index_at_589_nm_by_polarisation": {"at 19° from a": 1.83, "at 20° from c": 2.05, "along b": 3.14}, "birefringence_at_long_wavelengths": 0.705, "birefringence_at_589_nm": 1.311, "abbe_number": null, "onset_of_direct_absorption_at_1_per_μm_eV": 2.23, "onset_above_band_gap_eV": 0.3, "onset_of_direct_absorption_at_10_per_μm_eV": 2.27, "direct_absorption_at_589_nm_per_μm": 0, "efficiency_of_an_ideal_solar_cell_0.5_μm_thick_by_direct_absorption_percent": 14.4}, "structure": {"cell": {"a": 3.661, "b": 12.656, "c": 11.197, "beta": 91.35}, "sites": [["N", "4e", 0.1197, 0.2223, 0.472], ["H", "4e", 0.139, 0.7358, 0.193], ["H", "4e", 0.2306, 0.5731, 0.6822], ["H", "4e", 0.2847, 0.0829, 0.1689], ["H", "4e", 0.3591, 0.2261, 0.6404], ["Cu", "4e", 0.2076, 0.0731, 0.4489], ["C", "4e", 0.0228, 0.0575, 0.9946], ["C", "4e", 0.0453, 0.7203, 0.6149], ["C", "4e", 0.0965, 0.6125, 0.6076], ["C", "4e", 0.1862, 0.1181, 0.0861], ["C", "4e", 0.2299, 0.2256, 0.0713], ["Cl", "4e", 0.3137, 0.4995, 0.15]], "relaxed_in": "r²SCAN+rVV10", "starting_structure": "a measured one from the Crystallography Open Database"}, "ground_state": {"method": "r²SCAN+rVV10", "program": "dft", "energy_above_hull_meV_per_atom": 248, "magnetic_order": "none"}, "notes_on_the_results": {"notes": ["Every transition is moved up by 1.14 eV, which makes the least direct gap 2.23 eV, as in HSE06. The band gap in HSE06 is 1.93 eV, and without phonons nothing is absorbed between the two.", "The transition across r²SCAN+rVV10's least direct gap, at a point near k = (0.24, 0, −0.17), is weak: its Kane energy 2|p|²/m is 0.04 eV, as a mean over polarisations. That is summed over the 2 transitions within about 0.03 eV of the lowest. The first transition at that point whose mean Kane energy is 1 eV or more lies 2.86 eV higher. But absorption is strong just above that gap, so the transition across the least direct gap doesn't describe the edge.", "The polarisations' onsets lie close together: their spread, from where one reaches 1 per μm to where all do, is 0.03 eV.", "Up to 9 eV, the mean ε₂, smoothed by 0.1 eV, has 6 peaks, of which the lowest in energy and the most prominent are 5.6 at 2.7 eV, 4.2 at 5.3 eV, 3.4 at 6.3 eV and 4.9 at 7.1 eV.", "The mean index rises by 0.9160 from 656 to 486 nm, for an Abbe number of 1.5, which doesn't count, since the crystal absorbs at or near those wavelengths.", "Sunlight (AM1.5G) offers 16.2 mA/cm² above the band gap of 1.93 eV, of which a film 500 nm thick on a mirror, with no reflection at its front, absorbs 9.7 by direct transitions. With only the radiative loss of a perfect absorber with that gap, a film's efficiency would be 14.4%. With so indirect a gap a real film also absorbs with a phonon's help, as silicon does, and could be far more efficient. That is as uncertain as the absorption near the edge.", "The shift exceeds the gap that it corrects, so the strength of the absorption near the edge is uncertain. Local fields would lower the index and the absorption most for light polarised perpendicular to its layers. In our tests on four layered semiconductors, that index less the one within the layers was 0.2 to 0.6 too high, so a large birefringence may be half the real one, and a small one many times too small or of the wrong sign."]}, "run_times": {"this_property": ["HSE06 single point with band energies (48 atoms, 32 k-points, bands at 1 k-point): 38 s on 32 vCPUs (AMD EPYC).", "r²SCAN+rVV10 single point with independent-particle optics (48 atoms, 90 k-points, 232 bands, k·p interpolation between the k-points): 62 s on 16 vCPUs (AMD EPYC).", "r²SCAN+rVV10 single point with independent-particle optics (48 atoms, 90 k-points, 1 k-point for the optics, 59 empty bands): 44 s on 16 vCPUs (AMD EPYC).", "Together these used 49 vCPU-minutes."]}}